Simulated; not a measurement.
{"formula": "PbNb2O6", "space_group": "R3", "property": "orbital make-up of the electronic states", "method": {"name": "r²SCAN, with Löwdin's projections of the states", "program": "our DFT code", "known_error": "In our tests on 61 crystals, our DFT code and VASP agreed within 0.05 eV on a centre and 1 point on a share nine times in ten, but another choice of orbitals often changes a share by 10 to 60% of itself, and typically moves a centre by 0.1 eV, or by 0.3 for an early metal's d and 0.7 for a metal's p."}, "notes": ["Our DFT code projects the states on free atoms' orbitals, made orthogonal by Löwdin's method, and our own script averages over energy, so counts and shares are approximate.", "A shell's centre is the mean energy of the middle 80% of its filled states, over all its element's atoms, and its marks are the means around their 10% and 90% points. Its count includes its share of the bonds, so a formally empty shell has one too.", "What a shell has below the lowest energy that is counted, as in the 2s bands of N, O and F, is left out, so its count can be short.", "Energies are from the valence-band top, and states are counted down to −12 eV, or −17 for Pb 6s. A shell may have gaps between its marks, so its centre is a mean and needn't be a level. Weight in a distant band can pull a mark far out, and the centre too.", "The shares of the highest filled and the lowest empty state are means over any states that are degenerate with them. Those within 0.3 eV can differ, since a flatter band nearby can outweigh that state.", "The rest of the states lies in shells that aren't named, such as most elements' outer s, or in no orbital, as between the atoms. Most metals' empty p shells aren't projected on, so their neighbours' counts and shares take in part of that weight.", "These states are calculated without spin–orbit coupling, which would split Pb 6p.", "The remaining notes are on the crystal's structure and ground state.", "The crystal's structure is within 0.1 Å of space group R-3.", "In a wide-gap oxide of Ti, V, Nb, Ta, Mo or W, the gap in r²SCAN is typically 0 to 15% below the measured edge of absorption, by our tests."], "structure": {"cell": {"a": 10.515, "c": 11.62}, "sites": [["Pb", "3a", 0, 0, 0], ["Pb", "3a", 0, 0, 0.3177], ["Pb", "3a", 0, 0, 0.6392], ["Nb", "9b", 0.0043, 0.6526, 0.838], ["Nb", "9b", 0.0186, 0.3377, 0.1352], ["O", "9b", 0.0017, 0.2806, 0.3173], ["O", "9b", 0.0283, 0.5143, 0.4545], ["O", "9b", 0.0546, 0.669, 0.9892], ["O", "9b", 0.0951, 0.1908, 0.1304], ["O", "9b", 0.1808, 0.362, 0.5184], ["O", "9b", 0.1917, 0.0962, 0.5099]], "relaxed_in": "r²SCAN", "starting_structure": "a calculated one from the Materials Project"}, "values": {"filled_shells": {"Pb 6s": {"electrons_per_atom": 1.8, "centre_eV": -5.3, "lower_mark_eV": -6.9, "upper_mark_eV": -0.8}, "Pb 6p": {"electrons_per_atom": 0.8, "centre_eV": -2.58, "lower_mark_eV": -4.6, "upper_mark_eV": -0.6}, "Nb 4d": {"electrons_per_atom": 2.5, "centre_eV": -3.59, "lower_mark_eV": -5.0, "upper_mark_eV": -1.7}, "O 2p": {"electrons_per_atom": 4.8, "centre_eV": -2.26, "lower_mark_eV": -4.5, "upper_mark_eV": -0.6}}, "shares_within_0.3_eV_of_the_valence_band_top_percent": {"O 2p": 83, "Pb 6s": 10, "Pb 6p": 4, "Nb 4d": 1, "the rest": 2}, "shares_within_0.3_eV_of_the_conduction_band_bottom_percent": {"Nb 4d": 87, "O 2p": 10, "Pb 6p": 2, "the rest": 2}, "shares_of_the_highest_filled_state_percent": {"O 2p": 87, "Pb 6s": 9, "Pb 6p": 2, "Nb 4d": 1, "the rest": 1}, "shares_of_the_lowest_empty_state_percent": {"Nb 4d": 85, "O 2p": 10, "Pb 6p": 3, "the rest": 2}}, "ground_state": {"method": "r²SCAN", "program": "our DFT code", "energy_above_hull_meV_per_atom": 0, "magnetic_order": "none"}, "run_times": {"this_property": ["Our DFT code, r²SCAN single point with density of states (27 atoms, 4×4×4 k-mesh, 8×8×8 k-mesh for the density of states): 79 s on 16 vCPUs (AMD EPYC)."]}}